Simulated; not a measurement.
{"formula": "Ba2TiO4", "space_group": "P2_1/c", "property": "point defect", "of": {"defect": "F on O's site", "site": ["O", "4e", 0.2791, 0.0091, 0.5655]}, "method": {"name": "r²SCAN supercell at one k-point, searched from several starting structures in PBEsol, corrected for its size, and set against HSE06's band edges, with the energies of the states that are stable or nearly so from a larger supercell of 112 atoms", "program": "VASP 6.6.1, with our DFT code for the band edges and the permittivity, and pydefect 0.10.1 for the correction", "known_error": "Twenty donors' levels were 0.15 eV from measured ones on average, but the seven deeper than 0.1 eV were 0.4 off and the worst 1.4; formation energies were 0.5 eV off for Schottky and Frenkel pairs, nearly all in halides, and a like calculation of neutral oxygen vacancies was 0.8 eV off; those tests had no larger supercell."}, "notes": ["A charge more negative than −1 would be unusual for this defect, and isn't counted. Its last electrons may be trapped on the host's atoms beside it. Whether a charge more negative than −1 is stable isn't known, since that turns on an energy that this method can't give.", "The remaining notes are on the crystal's structure and ground state.", "In a wide-gap oxide of Ti, V, Nb, Ta, Mo or W, the gap in r²SCAN is typically 0 to 15% below the measured edge of absorption, by our tests."], "caution": "Some of these results are doubtful; see the notes after them.", "values": {"host_band_gap_eV": 5.74, "stable_charges": [1, 0, -1], "further_charges_may_be_stable": true, "transition_levels": [{"charges": "+1/0", "above_valence_band_eV": 4.57, "below_conduction_band_eV": 1.17}, {"charges": "0/-1", "above_valence_band_eV": 5.12, "below_conduction_band_eV": 0.61}], "formation_energy_with_fermi_level_at_valence_band_top_eV": {"+1": -3.25, "0": 1.31, "-1": 6.43}, "formation_energy_with_fermi_level_in_mid_gap_eV": -0.38, "growth_for_these_energies": {"favours_the_defect": "most", "chemical_potentials_from_elements_at_0_K_eV": {"F": -6.28, "O": -5.72}, "in_equilibrium_with": ["elemental Ba", "solid BaF₂ from the Materials Project", "solid Ti₃O from the Materials Project"]}, "unpaired_electrons": {"+1": 0, "0": 1, "-1": 0}, "capture_of_a_carrier": {"charge_before": 0, "captures": "hole", "zero_phonon_line_eV": 4.57, "relaxation_energy_eV": 1.46, "mean_phonon_energy_meV": 52, "huang_rhys_factor": 27.8, "classical_barrier_to_nonradiative_capture_eV": 1.66, "emission_peak_if_radiative_eV": 3.11, "emission_width_at_300_K_eV": 0.74}}, "structure": {"cell": {"a": 6.148, "b": 7.682, "c": 11.873, "beta": 117.45}, "sites": [["Ba", "4e", 0.0251, -0.0011, 0.3007], ["Ba", "4e", 0.3069, 0.1594, 0.0743], ["Ti", "4e", 0.3434, 0.72, 0.0828], ["O", "4e", 0.1424, 0.6755, 0.6375], ["O", "4e", 0.2591, 0.6813, 0.4281], ["O", "4e", 0.2791, 0.0091, 0.5655], ["O", "4e", 0.3336, 0.2397, 0.8116]], "relaxed_in": "r²SCAN", "starting_structure": "a measured one from the Crystallography Open Database"}, "ground_state": {"method": "r²SCAN", "program": "our DFT code", "energy_above_hull_meV_per_atom": 0, "magnetic_order": "none"}, "notes_on_the_results": {"notes": ["Charges from +1 to −3 were calculated, in a supercell of 56 atoms whose images lie 9.8 Å apart. There, at one mean-value k-point, away from Γ, VASP relaxed 52 defect structures with PBEsol, and then, with r²SCAN, the best at each charge that the defect held. A relaxation stops, often at its first step in the second functional, once it is predicted to gain under 4 meV more in the first or 8 meV in the second, and that gain is counted. One that runs out of steps may have up to 50 meV left. The size correction (after Kumagai and Oba) uses a static permittivity of 13.0 to 16.5 by axis. Each of three sites of O had its own search through the charges. The numbers here are for the site O3, on which the defect costs least in r²SCAN, to within 0.05 eV, at a charge of 0. Of the four sites that O has, only three were calculated.", "Aligned by the mean electrostatic potential, HSE06's valence-band top lies 0.70 eV below r²SCAN's, and its conduction-band bottom 0.29 eV above r²SCAN's, whose gap is 4.75 eV with the supercell's settings. Unless it is said below, a deep level stays put while those edges move, so its depth changes by that edge's shift.", "With r²SCAN, VASP also relaxed the states that are stable or nearly so in a larger supercell, of 112 atoms whose images lie 13.1 Å apart, and corrected them likewise. That changed their energies by −0.03 eV at +1, −0.01 eV at 0, −0.01 eV at −1, −0.06 eV at −2 and −0.04 eV at −3. The results include those changes, while the structures, the relaxation that follows a capture and any other state's energy are the first cell's. Counting from the valence-band top, the first cell alone gave (+1/0) at 4.54 eV; (0/−1) at 5.12 eV; (−1/−2) at 5.65 eV. Not all of that is settled.", "At a charge of +1, it has 1 Ti at 1.90 Å and 1 Ba at 2.61 Å, where O had 1 Ti at 1.79 Å and 1 Ba at 2.55 Å. At a charge of 0, with one unpaired electron and 78% of the atoms' spin on one Ti, it has 1 Ti at 2.04 Å and 2 Ba at 2.61 to 2.66 Å, where O had 1 Ti at 1.79 Å and 2 Ba at 2.55 to 2.79 Å, and lies 0.9 Å off the site. At a charge of −1, it has 1 Ti at 2.08 Å and 3 Ba at 2.59 to 2.73 Å, where O had 1 Ti at 1.79 Å and 1 Ba at 2.55 Å, and lies 1.5 Å off the site. At a charge of −2, with one unpaired electron and 57% of the atoms' spin on two Ti and one Ba, it has 1 Ti at 2.09 Å and 3 Ba at 2.56 to 2.73 Å, where O had 1 Ti at 1.79 Å and 1 Ba at 2.55 Å, and lies 1.6 Å off the site.", "At a charge of 0 the defect can capture a hole from the valence-band top, which frees 4.57 eV. The atoms then move, by 4.9 amu^½ Å in mass-weighted distance, and give 1.46 eV to phonons, so the emission peaks at 3.11 eV. Of that relaxation, 0.37 eV is the correction for the cell's size, mostly for the ions' polarisation beyond it. The motion and its forces are only those within the cell. By the forces that set off that motion, the phonons' mean energy is 52 meV, and so the Huang–Rhys factor is 28. That makes the band 0.65 eV wide at half its height in the cold, and 0.74 eV at 300 K. The two states' parabolas cross 1.7 eV up, which is the classical barrier to capture without light. Any error in HSE06's gap passes into these energies. Stiff modes rule the phonons' mean energy, so the Huang–Rhys factor is a lower bound. The hole is taken from its band's edge, though by this method it first traps itself in this crystal, by 0.72 eV, which would lower the zero-phonon line by as much. In our tests in GaN, this method's emission peaks were 0.15 to 0.9 eV too low.", "The levels on the other sites are only for information, and are from r²SCAN's energies in the first supercell, counted from HSE06's valence-band top. On O4 it costs 0.12 eV more in mid-gap, and has (+1/0) at 4.58 eV; (0/−1) at 5.27 eV; (−1/−2) at 5.66 eV. On O1 it costs 0.15 eV more in mid-gap, and has (+1/0) at 4.44 eV; (0/−1) at 5.22 eV.", "These numbers aren't settled, and are only for information. With the Fermi level at the valence-band top, the formation energy came out at 12.04 eV at a charge of −2 and 17.84 eV at −3. Counted from the valence-band top, the runs put the level (−1/−2) at 5.60 eV.", "F₂ and O₂ are taken as no richer than at 1000 K and 1 bar, and all else is at 0 K. With the Fermi level less than 3.25 eV above the valence-band top its energy is below zero, so it would form until it had pushed the Fermi level back.", "By this method, the last electron at a charge of −1 is bound hardly more deeply, if at all, than one that traps itself in the perfect crystal, which gains 0.67 eV with its self-interaction avoided. So it may belong or pass to the host, and that charge may not be stable. Only the nearest neighbours are listed, so longer bonds may be left out. An element's sites are numbered in the order in which the structure lists them. In such a compound of Ti, HSE06's gap may be too wide as well as too narrow, and the levels' depths err with it. The edges' error also passes into the formation energies of charged states, and of those with a shallow or localised carrier."]}, "run_times": {"this_property": ["Our DFT code, r²SCAN single point (28 atoms, 24 k-points): 14 s on 4 vCPUs (AMD EPYC).", "Our DFT code, HSE06 single point with band energies (28 atoms, 12 k-points, bands at 7 k-points): 4.8 min on 16 vCPUs (AMD EPYC).", "Our DFT code, r²SCAN single point with band energies (28 atoms, 40 k-points, bands at 4 k-points): 10 s on 16 vCPUs (AMD EPYC).", "Our DFT code, r²SCAN DFPT Γ-point phonons, permittivity and Born charges with their ground state (28 atoms, 24 k-points, further k-points of its own for the field's response): 1.8 min on 16 vCPUs (AMD EPYC).", "pydefect, finite-size charge corrections, 60 runs: 2 to 3 s each on 4 vCPUs, summing to 2.1 min.", "Its runs, timed or not, include those on the perfect crystal, and any on an element, but not those behind its hull of competing phases."]}}